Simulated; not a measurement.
{"formula": "Al4CO4", "space_group": "Cmc2_1", "property": "Raman spectrum", "method": {"name": "harmonic modes at Γ, from force constants, Born charges and Raman tensors by perturbation theory in r²SCAN, with Placzek's formula for a powder's areas at 532 nm and 300 K, off resonance", "program": "The DFT code, with our own scripts for the modes, their symmetries and their areas", "known_error": "In our tests on 40 insulators, half of 110 measured Raman lines were met within 1.4%, and nine in ten within 7%; the line of largest area was the one that is measured strongest in 8 of 10 crystals (whose spectra we took from memory), and no efficiency was set against a measured one."}, "notes": ["Strongest means of largest area. Widths aren't calculated, and a narrow line may stand taller.", "Stability away from Γ wasn't calculated.", "The remaining notes are on the crystal's structure and ground state.", "The gap in r²SCAN is typically 20 to 30% too narrow, by our tests."], "structure": {"cell": {"a": 5.737, "b": 8.538, "c": 9.095}, "sites": [["Al", "4a", 0, 0.0619, 0], ["Al", "4a", 0, 0.3986, 0.0804], ["Al", "8b", 0.2288, 0.3359, 0.7904], ["C", "4a", 0, 0.1952, 0.1747], ["O", "4a", 0, 0.1952, 0.8448], ["O", "4a", 0, 0.4419, 0.7008], ["O", "8b", 0.2449, 0.0652, 0.4661]], "relaxed_in": "r²SCAN", "starting_structure": "a measured one from the Crystallography Open Database"}, "values": {"lines_allowed_by_symmetry": 51, "strongest_line_cm-1": 184, "strongest_line_percent_of_area": 16, "strongest_line_efficiency_1e-9_per_cm_per_sr": 12, "total_efficiency_1e-9_per_cm_per_sr": 79, "lines": [{"frequency_cm-1": 158, "symmetry": "A2", "area_percent_of_strongest": "<1", "kinetic_energy_and_motion": "Al 54%, O 41%"}, {"frequency_cm-1": 184, "symmetry": "A1", "area_percent_of_strongest": 100, "kinetic_energy_and_motion": "Al 53%, O 40%"}, {"frequency_cm-1": 185, "symmetry": "A1", "area_percent_of_strongest": 65, "kinetic_energy_and_motion": "O 57%, Al 39%"}, {"frequency_cm-1": 288, "symmetry": "A1", "area_percent_of_strongest": 29, "kinetic_energy_and_motion": "O 57%, Al 40%"}, {"frequency_cm-1": 517, "symmetry": "A1", "area_percent_of_strongest": 38, "kinetic_energy_and_motion": "Al 91%"}, {"frequency_cm-1": 528, "symmetry": "A2", "area_percent_of_strongest": 30, "kinetic_energy_and_motion": "O 53%, Al 45%; stretches Al–O"}, {"frequency_cm-1": 536, "symmetry": "B1", "area_percent_of_strongest": 26, "kinetic_energy_and_motion": "Al 63%, O 33%"}, {"frequency_cm-1": 561, "symmetry": "A1", "area_percent_of_strongest": 36, "kinetic_energy_and_motion": "Al 91%"}, {"frequency_cm-1": 607, "symmetry": "A1", "area_percent_of_strongest": 32, "kinetic_energy_and_motion": "Al 88%"}, {"frequency_cm-1": 919, "symmetry": "B2", "area_percent_of_strongest": 2, "kinetic_energy_and_motion": "O 60%, Al 21%, C 20%; stretches Al–O"}], "other_lines_cm-1": [196, 198, 215, 221, 247, 275, 280, 295, 326, 339, 367, 371, 379, 385, 400, 408, 426, 441, 502, 507, 515, 615, 635, 638], "optical_modes_by_where_symmetry_allows_them": {"Raman": "11A2", "Raman and infrared": "15A1 + 10B1 + 15B2"}, "mean_electronic_permittivity": 3.14}, "ground_state": {"method": "r²SCAN", "program": "dft", "energy_above_hull_meV_per_atom": 0, "magnetic_order": "none"}, "notes_on_the_results": {"notes": ["Of the 51 lines, 10 are described in full, and 17 of the highest aren't listed at all. What is described has about 56% of the area, and takes in the 8 strongest.", "Polar modes are given at their transverse frequencies, with only the Raman area that is scattered near those. Their longitudinal and oblique waves scatter at other frequencies, up to 954 cm⁻¹, and are left out of the lines, the total and the shares."]}, "run_times": {"this_property": ["r²SCAN DFPT Γ-point phonons, permittivity and Born charges with their ground state (18 atoms, 48 k-points, 192-point k-mesh for the field's response in a reduced basis): 3.9 min on 16 vCPUs (Intel Xeon).", "r²SCAN DFPT Raman tensors and χ⁽²⁾ with their ground state (18 atoms, 18 k-points, 144-point k-mesh for the field's response in a reduced basis): 10 min on 16 vCPUs (AMD EPYC).", "Together these used 3.8 vCPU-hours."]}}